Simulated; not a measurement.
{"material": "amorphous Sb₁₈Ge₅S₅₈Te₁₉", "nominal_atomic_percent": {"Ge": 5.0, "S": 58.0, "Sb": 18.0, "Te": 19.0}, "how_its_cells_were_made": "A learned potential (a NEP) cooled 6 melts of about 100 atoms (starting temperature 1200 K) at 0.7 K/ps, under 0.3 GPa, and another, PET-MAD, annealed them. VASP, in r²SCAN+rVV10 without spin, then relaxed each glass's atoms and volume at 0 K. The melts were cooled under a load, which was chosen to bring six trial glasses near their measured densities. So fast a quench leaves more disorder than a real glass has, and the composition may really crystallise or unmix.", "cell": "Number 6 of 6. One cell's values scatter about the glass's.", "atoms_in_the_cell": {"Ge": 5, "S": 58, "Sb": 18, "Te": 19}, "structure": {"method": "A learned potential's quench, last relaxed in r²SCAN+rVV10 by our DFT code.", "cubic_cell_side_angstrom": 14.203, "positions_angstrom": {"Ge": [[10.33, 5.95, 13.22], [14.18, 12.41, 13.61], [1.65, 8.93, 5.07], [12.01, 3.88, 11.06], [12.72, 8.65, 6.27]], "S": [[2.82, 4.67, 6.13], [0.59, 7.71, 0.17], [13.43, 13.09, 6.59], [8.34, 13.26, 11.4], [0.49, 13.48, 9.88], [2.61, 7.26, 0.22], [7.7, 10.91, 2.87], [10.18, 8.57, 2.37], [11.25, 2.96, 4.08], [11.26, 11.9, 3.75], [4.53, 10.1, 11.97], [8.13, 12.73, 5.67], [9.25, 6.91, 7.85], [5.99, 7.52, 1.99], [9.31, 5.24, 11.38], [5.04, 10.34, 6.95], [2.1, 1.19, 5.58], [5.62, 10.89, 8.84], [11.33, 10.14, 7.2], [6.91, 7.61, 12.64], [9.75, 10.39, 9.87], [2.03, 8.79, 7.28], [1.34, 6.94, 4.11], [6.97, 6.81, 3.65], [7.89, 1.4, 7.91], [10.24, 2.48, 10.7], [4.72, 11.14, 1.11], [13.84, 2.62, 10.91], [1.43, 5.33, 11.77], [11.63, 4.0, 2.34], [5.41, 5.9, 0.86], [11.17, 0.8, 10.01], [9.0, 5.44, 0.71], [13.45, 4.92, 2.48], [4.17, 5.04, 9.34], [2.4, 1.94, 9.0], [12.27, 4.79, 13.13], [11.75, 7.04, 5.09], [1.68, 8.65, 11.19], [7.33, 7.91, 10.67], [2.16, 12.74, 13.25], [12.29, 5.21, 9.32], [13.29, 10.76, 12.37], [10.2, 11.41, 0.05], [13.83, 11.66, 1.45], [9.95, 0.88, 13.49], [13.22, 0.14, 13.24], [2.93, 12.75, 7.2], [13.58, 1.16, 3.33], [10.47, 8.14, 13.0], [6.32, 4.93, 6.39], [9.0, 0.33, 2.58], [3.23, 10.18, 4.22], [13.5, 2.15, 7.37], [1.05, 0.46, 2.4], [4.23, 13.51, 10.44], [1.69, 1.94, 1.11], [13.89, 9.96, 4.85]], "Sb": [[2.31, 12.53, 4.81], [9.85, 7.77, 10.25], [8.53, 9.65, 0.88], [7.15, 5.18, 13.26], [4.41, 3.41, 7.45], [14.04, 7.17, 12.0], [10.13, 13.83, 4.72], [9.55, 10.12, 4.21], [0.38, 2.85, 5.05], [3.43, 11.25, 10.0], [2.91, 10.35, 13.8], [13.28, 7.36, 3.14], [3.27, 6.99, 11.97], [11.03, 13.42, 11.93], [2.22, 0.5, 11.2], [12.28, 9.99, 0.33], [1.09, 0.21, 7.66], [0.35, 3.89, 8.95]], "Te": [[4.87, 5.99, 4.82], [10.98, 14.19, 1.22], [6.14, 12.49, 13.86], [2.43, 3.7, 2.57], [5.19, 3.32, 2.96], [8.75, 13.35, 7.95], [7.89, 8.58, 6.91], [6.44, 4.66, 10.03], [6.2, 2.04, 10.77], [5.74, 1.32, 4.82], [9.55, 3.19, 7.57], [12.94, 11.51, 8.39], [6.2, 0.84, 0.6], [4.79, 13.28, 3.62], [0.11, 7.52, 7.99], [4.59, 2.25, 13.04], [8.07, 10.93, 11.45], [5.22, 7.89, 7.24], [9.16, 3.96, 5.0]]}}, "density": {"method": "The volume that VASP's r²SCAN+rVV10 gave after the learned potential's quench.", "known_error": "It was about 4% under the measured density in 32 chalcogenide glasses and films.", "g_per_cm3": 3.96}, "thermal_conductivity": {"method": "Calculated by the harmonic theory of Allen and Feldman, in r²SCAN+rVV10 without spin, by our plane-wave PAW DFT code. That relaxed the cell's atoms again at its volume, to 0.003 eV/Å, and found its force constants by perturbation theory, at 300 eV and Γ. They were interpolated to 4×4×4 wavevectors, with the long-ranged forces of the Born charges. A mode's diffusivity sums its couplings to the others by the heat flux, and we gave that sum's delta function a Gaussian's standard deviation of 0.47 meV, which is four spacings of the lower half of the modes. The modes have Bose–Einstein statistics, and the structure is frozen at every temperature. Anharmonicity, the long free paths of sound waves, any electrons' heat and a film's interfaces are left out.", "known_error": "It usually reads low, and it failed its check on changes. For about 35 chalcogenide glasses and films at room temperature, it gave a median of about 0.75 of the measured value, and 0.6 to 1.15 for eight in ten. Most bulk selenides read about 0.7, as did Ge₂Sb₂Te₅, the best-measured film, while one laboratory's films and two Te-rich glasses mostly read high. It followed the changes among bulk Ge–Ga–Se glasses, but among like tellurides it did worse than assuming none. Other temperatures are unchecked, and many such glasses soften or crystallise below 600 K.", "at_300_k_w_per_m_k": 0.148, "along_x_y_and_z_at_300_k_w_per_m_k": [0.136, 0.158, 0.151], "by_temperature_w_per_m_k": {"100 K": 0.129, "150 K": 0.14, "200 K": 0.144, "250 K": 0.147, "300 K": 0.148, "400 K": 0.15, "500 K": 0.15, "600 K": 0.151}}, "run_times": ["r²SCAN+rVV10 relaxation, perturbation theory with a field and Allen–Feldman sums in our DFT code (100 atoms): 787 s on 16 vCPUs (AMD EPYC)."]}